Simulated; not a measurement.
{"material": "P-62m Pd₂Ge(11-21) on Pm-3m BaNbO₃(111)", "family": "joints between two conductors", "design": {"substrate": "BaNbO3", "film": "Pd2Ge", "fit": 1}, "method": "One abrupt interface between two stoichiometric slabs in vacuum, at 0 K, with the film strained to the substrate. Each crystal was relaxed beforehand in r²SCAN+rVV10 in VASP. The learned potential PET-MAD ranked its faces and endings, and with D3 chose the arrangement, and but for a ferromagnet set the film's thinning and inner displacements and each slab's far face, which DFT holds as they are. r²SCAN+rVV10 in our DFT code (PAW, 480 eV, dipole correction) relaxed up to 6 Å on each side of the interface, and the same atoms of each slab alone, for up to three pairs of endings. The values are those of the pair with the highest work of separation less what its two cuts cost in the potential.", "check_against_measurements": {"summary": "The works were compared with published values for 30 pairs. The 6 pairs of solid elements, whose values rest on estimated surface energies, were 0.27 J/m² off (root mean square), but the 24 of a metal on a carbide, nitride or boride, mostly measured as liquid drops and then raised by 28% (the median by which the solid metals' calculated surface energies exceed their liquids' measured surface tensions), were 1.3 J/m² too high on average, and their differences hardly beat predicting none (1.15 against 1.26 J/m²). The work functions of 41 faces, nearly all of elements, were 0.31 eV off, and 0.11 eV too low on average. Works between other compounds, and the distance, are unchecked. About a fifth of the library was added after this comparison: most of its magnets, ordered alloys and semimetals, every crystal of over 24 atoms, and those with Pr, Nd or a noble gas.", "properties": {"work of separation": {"bar": "missed, with an error in a change of 1.18 J/m², against a bar of 0.45 and 1.44 for predicting no change", "least_change_taken_as_resolved": "1.45 J/m²"}, "contact potential": {"bar": "missed, with an error in a change of 0.41 eV, against a bar of 0.30 and 0.82 for predicting no change", "least_change_taken_as_resolved": "0.45 eV"}}}, "warnings": ["Nothing tests whether the two crystals would react, or whether this interface could be grown. Other faces, endings or oxygen contents can give very different values."], "substrate": {"formula": "BaNbO3", "space_group": "Pm-3m", "lattice_lengths_A": [4.087, 4.087, 4.087], "face": "(111)", "cells_in_the_ending": 1, "outer_planes_before_relaxing": "Nb, BaO₃ at 1.2 Å, Nb at 2.4 Å", "bare_work_function_eV": 4.12}, "film": {"formula": "Pd2Ge", "space_group": "P-62m", "lattice_lengths_A": [6.668, 6.668, 3.485], "face": "(11-21)", "cells_in_the_ending": 1, "outer_planes_before_relaxing": "Pd₂Ge₂, Pd₃ at 0.7 Å, PdGe at 1.2 Å, Pd₂Ge₂ at 2.5 Å", "bare_work_function_eV": 4.93}, "fit": "2 cells of Pd₂Ge(11-21) on 4 of BaNbO₃(111), with [11-2-6] along [1-21], in 115.7 Å² and 190 atoms; the film is strained by +3.8% and +0.1% in the plane and −1.3% along its normal", "values": {"work_of_separation_J_per_m2": 2.88, "shortest_distance_across_A": 2.67, "contact_potential_eV": 0.81}, "standard_errors": {}, "definitions": {"work_of_separation_J_per_m2": "The energy to part the interface into two relaxed slabs, with the film still strained.", "shortest_distance_across_A": "The shortest distance between an atom of the substrate and one of the film.", "contact_potential_eV": "The film's work function less the substrate's, on the bare faces that join."}, "search": ["the learned potential PET-MAD, with D3's dispersion, relaxed 32 placings of 2 pairs of endings, and has a work of separation of 2.76 J/m² for this one", "BaNbO₃ ends, before relaxing and in one cell of its face, in Nb, BaO₃ at 1.2 Å, Nb at 2.4 Å", "Pd₂Ge ends, before relaxing and in one cell of its face, in Pd₂Ge₂, Pd₃ at 0.7 Å, PdGe at 1.2 Å, Pd₂Ge₂ at 2.5 Å"], "other_endings": [], "bonding": "shortest distance across 2.67 Å (Pd–Nb, the film's atom first); contacts within 1.17 times their covalent radii and 0.7 Å of both atoms' shortest: Pd–Nb 8.6 per nm² at 2.67–3.31 Å, Ge–Nb 3.5 per nm² at 2.69–2.82 Å, Pd–Ba 3.5 per nm² at 3.13–3.97 Å, Ge–Ba 0.9 per nm² at 3.65 Å", "structure": {"cell_A": [[0.0, 10.011, 0.0], [-11.56, 0.0, 0.0], [0.0, 0.0, 36.0]], "symbols": "Ba O O O Nb Ba O O O Nb Ba O O O Nb Ba O O O Nb Ba O O O Nb Ba O O O Nb Ba O O O Nb Ba O O O Nb Ba O O O Nb Ba O O O Nb Ba O O O Nb Ba O O O Nb Ba O O O Nb Ba O O O Nb Ba O O O Nb Ba O O O Nb Ba O O O Nb Ba O O O Nb Ba O O O Nb Ba O O O Nb Ge Pd Pd Pd Pd Pd Pd Ge Ge Ge Pd Pd Pd Pd Pd Pd Ge Ge Ge Pd Pd Pd Pd Pd Pd Ge Ge Ge Pd Pd Pd Pd Pd Pd Ge Ge Ge Pd Pd Pd Pd Pd Pd Ge Ge Ge Pd Pd Pd Pd Pd Pd Ge Ge Ge Pd Pd Pd Pd Pd Pd Ge Ge Ge Pd Pd Pd Pd Pd Pd Ge Ge Ge Pd Pd Pd Pd Pd Pd Ge Ge Ge Pd Pd Pd Pd Pd Pd Ge Ge", "substrate_atoms": 100, "positions_from_the_learned_potential_A": [[-2.89, 1.68, 6.53], [-7.27, 4.17, 6.85], [-5.76, 1.64, 6.84], [-4.32, 4.21, 6.85], [-5.78, 0.0, 7.67], [-5.78, 3.34, 8.88], [-1.47, 0.85, 9.17], [-2.9, 3.31, 9.17], [-4.31, 0.85, 9.17], [-2.89, 1.67, 10.2], [-5.78, 0.0, 11.45], [-4.34, 2.5, 11.45], [-2.89, 0.0, 11.45], [-7.22, 2.5, 11.45], [-5.78, 3.34, 12.61], [-2.89, 1.66, 13.77], [-7.22, 4.17, 13.79], [-5.79, 1.68, 13.77], [-4.35, 4.16, 13.8], [-5.76, 10.0, 15.02], [-5.73, 3.3, 16.13], [-1.48, 0.83, 16.03], [-2.89, 3.31, 16.16], [-4.3, 0.83, 16.03], [-2.89, 1.63, 17.35], [-5.78, 6.68, 6.53], [-10.16, 9.17, 6.85], [-8.65, 6.64, 6.84], [-7.21, 9.21, 6.85], [-8.67, 5.01, 7.67], [-8.67, 8.34, 8.88], [-4.36, 5.86, 9.17], [-5.79, 8.31, 9.17], [-7.2, 5.85, 9.17], [-5.78, 6.68, 10.2], [-8.67, 5.01, 11.45], [-7.22, 7.51, 11.45], [-5.78, 5.01, 11.45], [-10.12, 7.51, 11.45], [-8.67, 8.35, 12.62], [-5.78, 6.68, 13.75], [-10.1, 9.18, 13.8], [-8.67, 6.7, 13.77], [-7.24, 9.18, 13.79], [-8.67, 5.04, 14.99], [-8.67, 8.36, 16.34], [-4.35, 5.85, 16.14], [-5.8, 8.32, 16.07], [-7.22, 5.89, 16.07], [-5.78, 6.64, 17.23], [-8.67, 1.68, 6.53], [-1.49, 4.17, 6.85], [-11.54, 1.64, 6.84], [-10.1, 4.21, 6.85], [-0.0, 0.0, 7.67], [-0.0, 3.34, 8.88], [-7.25, 0.85, 9.17], [-8.68, 3.31, 9.17], [-10.09, 0.85, 9.17], [-8.67, 1.67, 10.2], [0.0, 0.0, 11.45], [-10.12, 2.5, 11.45], [-8.67, 10.01, 11.45], [-1.44, 2.5, 11.45], [-11.56, 3.34, 12.61], [-8.67, 1.66, 13.74], [-1.43, 4.16, 13.8], [-11.55, 1.67, 13.78], [-10.12, 4.17, 13.78], [-0.02, 10.0, 15.02], [-0.05, 3.3, 16.13], [-7.26, 0.87, 16.14], [-8.67, 3.33, 16.14], [-10.08, 0.87, 16.14], [-8.67, 1.73, 17.21], [-0.0, 6.68, 6.53], [-4.38, 9.17, 6.85], [-2.87, 6.64, 6.84], [-1.43, 9.21, 6.85], [-2.89, 5.01, 7.67], [-2.89, 8.34, 8.88], [-10.14, 5.86, 9.17], [-0.01, 8.31, 9.17], [-1.42, 5.85, 9.17], [-0.0, 6.68, 10.2], [-2.89, 5.01, 11.45], [-1.44, 7.51, 11.45], [0.0, 5.01, 11.45], [-4.34, 7.51, 11.45], [-2.89, 8.34, 12.62], [-0.0, 6.68, 13.75], [-4.33, 9.16, 13.78], [-2.89, 6.68, 13.8], [-1.45, 9.16, 13.78], [-2.89, 4.98, 15.05], [-2.89, 8.34, 16.26], [-10.12, 5.88, 16.07], [-11.55, 8.31, 16.08], [-1.43, 5.85, 16.15], [-11.56, 6.63, 17.23], [-2.9, 3.12, 29.47], [-2.91, 0.69, 29.33], [-2.91, 7.88, 28.85], [-4.38, 5.06, 28.94], [-1.43, 5.06, 28.93], [-6.46, 7.2, 28.39], [-10.91, 7.2, 28.39], [-4.87, 9.53, 28.47], [-0.94, 9.53, 28.47], [-2.9, 6.04, 27.2], [-2.9, 3.48, 27.01], [-2.91, 0.55, 26.6], [-4.46, 8.0, 26.55], [-1.35, 8.0, 26.55], [-6.37, 0.14, 26.22], [-11.0, 0.14, 26.22], [-10.6, 7.41, 25.9], [-6.77, 7.4, 25.9], [-2.91, 8.72, 24.76], [-2.9, 6.14, 24.71], [-2.9, 3.22, 24.25], [-4.44, 0.67, 24.21], [-1.38, 0.65, 24.21], [-0.63, 7.79, 23.83], [-5.18, 7.78, 23.83], [-10.6, 0.01, 23.61], [-6.77, 0.01, 23.61], [-2.91, 1.45, 22.46], [-2.9, 8.89, 22.31], [-2.9, 5.93, 21.89], [-10.17, 8.35, 21.83], [-7.2, 8.36, 21.83], [-0.59, 0.48, 21.47], [-5.2, 0.46, 21.47], [-4.79, 7.68, 21.27], [-1.01, 7.67, 21.27], [-8.69, 9.06, 19.85], [-2.9, 1.53, 20.06], [-2.91, 8.67, 19.43], [-4.42, 6.02, 19.46], [-1.37, 6.02, 19.45], [-6.2, 8.29, 19.23], [-11.16, 8.29, 19.24], [-4.81, 0.36, 18.88], [-0.99, 0.36, 18.88], [-8.68, 8.12, 29.47], [-8.69, 5.7, 29.33], [-8.69, 2.88, 28.85], [-10.16, 0.06, 28.94], [-7.21, 0.06, 28.93], [-0.68, 2.19, 28.39], [-5.13, 2.19, 28.39], [-10.65, 4.52, 28.47], [-6.72, 4.52, 28.47], [-8.68, 1.04, 27.2], [-8.68, 8.49, 27.01], [-8.69, 5.55, 26.6], [-10.24, 2.99, 26.55], [-7.13, 3.0, 26.55], [-0.59, 5.15, 26.22], [-5.22, 5.15, 26.22], [-4.82, 2.4, 25.9], [-0.99, 2.39, 25.9], [-8.69, 3.71, 24.76], [-8.68, 1.13, 24.71], [-8.68, 8.22, 24.25], [-10.22, 5.67, 24.21], [-7.16, 5.66, 24.21], [-6.41, 2.79, 23.83], [-10.96, 2.78, 23.83], [-4.83, 5.04, 23.62], [-0.98, 5.04, 23.62], [-8.68, 6.38, 22.32], [-8.68, 3.82, 22.28], [-8.69, 0.87, 21.86], [-4.4, 3.42, 21.82], [-1.41, 3.42, 21.82], [-6.41, 5.55, 21.47], [-10.94, 5.52, 21.46], [-10.63, 2.61, 21.27], [-6.73, 2.59, 21.28], [-2.9, 4.08, 19.75], [-8.68, 6.57, 19.69], [-8.66, 3.35, 19.45], [-10.17, 0.99, 19.35], [-7.19, 0.97, 19.36], [-0.67, 3.03, 19.17], [-5.14, 3.03, 19.17], [-10.54, 4.95, 19.03], [-6.8, 4.97, 19.04]], "relaxed_positions_A": [[-2.89, 1.68, 6.53], [-7.27, 4.17, 6.85], [-5.76, 1.64, 6.84], [-4.32, 4.21, 6.85], [-5.78, 0.0, 7.67], [-5.78, 3.34, 8.88], [-1.47, 0.85, 9.17], [-2.9, 3.31, 9.17], [-4.31, 0.85, 9.17], [-2.89, 1.67, 10.2], [-5.78, 0.0, 11.45], [-4.34, 2.5, 11.45], [-2.89, 0.0, 11.45], [-7.22, 2.5, 11.45], [-5.78, 3.34, 12.62], [-2.89, 1.66, 13.76], [-7.23, 4.17, 13.79], [-5.8, 1.67, 13.78], [-4.34, 4.15, 13.8], [-5.77, 10.01, 15.01], [-5.76, 3.31, 16.12], [-1.48, 0.84, 16.05], [-2.89, 3.31, 16.17], [-4.3, 0.84, 16.06], [-2.89, 1.62, 17.3], [-5.78, 6.68, 6.53], [-10.16, 9.17, 6.85], [-8.65, 6.64, 6.84], [-7.21, 9.21, 6.85], [-8.67, 5.01, 7.67], [-8.67, 8.34, 8.88], [-4.36, 5.86, 9.17], [-5.79, 8.31, 9.17], [-7.2, 5.85, 9.17], [-5.78, 6.68, 10.2], [-8.67, 5.01, 11.45], [-7.22, 7.51, 11.45], [-5.78, 5.01, 11.45], [-10.12, 7.51, 11.45], [-8.67, 8.35, 12.63], [-5.78, 6.68, 13.74], [-10.1, 9.18, 13.8], [-8.67, 6.7, 13.78], [-7.24, 9.18, 13.8], [-8.67, 5.04, 14.99], [-8.67, 8.35, 16.28], [-4.36, 5.86, 16.12], [-5.81, 8.32, 16.09], [-7.21, 5.87, 16.07], [-5.77, 6.65, 17.21], [-8.67, 1.68, 6.53], [-1.49, 4.17, 6.85], [-11.54, 1.64, 6.84], [-10.1, 4.21, 6.85], [-0.0, 0.0, 7.67], [-0.0, 3.34, 8.88], [-7.25, 0.85, 9.17], [-8.68, 3.31, 9.17], [-10.09, 0.85, 9.17], [-8.67, 1.67, 10.2], [0.0, 0.0, 11.45], [-10.12, 2.5, 11.45], [-8.67, 10.01, 11.45], [-1.44, 2.5, 11.45], [-11.56, 3.34, 12.62], [-8.67, 1.67, 13.74], [-1.44, 4.15, 13.8], [-11.55, 1.67, 13.78], [-10.12, 4.17, 13.79], [-0.01, 10.01, 15.01], [-0.02, 3.31, 16.12], [-7.26, 0.86, 16.14], [-8.67, 3.32, 16.13], [-10.08, 0.86, 16.14], [-8.67, 1.72, 17.21], [-0.0, 6.68, 6.53], [-4.38, 9.17, 6.85], [-2.87, 6.64, 6.84], [-1.43, 9.21, 6.85], [-2.89, 5.01, 7.67], [-2.89, 8.34, 8.88], [-10.14, 5.86, 9.17], [-0.01, 8.31, 9.17], [-1.42, 5.85, 9.17], [-0.0, 6.68, 10.2], [-2.89, 5.01, 11.45], [-1.44, 7.51, 11.45], [0.0, 5.01, 11.45], [-4.34, 7.51, 11.45], [-2.89, 8.34, 12.63], [-0.0, 6.68, 13.74], [-4.33, 9.16, 13.79], [-2.89, 6.66, 13.8], [-1.45, 9.16, 13.79], [-2.89, 4.97, 15.03], [-2.89, 8.32, 16.18], [-10.13, 5.88, 16.07], [-11.53, 8.32, 16.09], [-1.42, 5.86, 16.12], [-11.58, 6.65, 17.21], [-2.9, 3.08, 29.51], [-2.9, 0.65, 29.37], [-2.9, 7.84, 28.89], [-4.38, 5.02, 28.97], [-1.42, 5.02, 28.97], [-6.46, 7.16, 28.43], [-10.9, 7.16, 28.43], [-4.87, 9.49, 28.51], [-0.93, 9.49, 28.51], [-2.9, 6.0, 27.24], [-2.9, 3.45, 27.05], [-2.91, 0.51, 26.64], [-4.46, 7.96, 26.59], [-1.34, 7.96, 26.59], [-6.36, 0.1, 26.26], [-10.99, 0.11, 26.26], [-10.6, 7.37, 25.94], [-6.76, 7.36, 25.94], [-2.9, 8.68, 24.8], [-2.9, 6.1, 24.75], [-2.9, 3.18, 24.29], [-4.43, 0.63, 24.25], [-1.37, 0.61, 24.25], [-0.62, 7.75, 23.87], [-5.18, 7.75, 23.87], [-10.6, -0.03, 23.66], [-6.76, -0.03, 23.66], [-2.9, 1.41, 22.48], [-2.9, 8.86, 22.31], [-2.9, 5.9, 21.89], [-10.17, 8.35, 21.86], [-7.19, 8.35, 21.86], [-0.57, 0.49, 21.53], [-5.23, 0.49, 21.53], [-4.8, 7.65, 21.29], [-1.0, 7.65, 21.29], [-8.68, 9.09, 19.85], [-2.9, 1.59, 20.05], [-2.9, 8.67, 19.39], [-4.45, 6.03, 19.44], [-1.34, 6.03, 19.44], [-6.18, 8.33, 19.25], [-11.18, 8.33, 19.25], [-4.79, 0.38, 18.97], [-1.01, 0.38, 18.97], [-8.68, 8.08, 29.51], [-8.68, 5.66, 29.37], [-8.68, 2.84, 28.89], [-10.16, 0.02, 28.97], [-7.2, 0.02, 28.97], [-0.68, 2.15, 28.43], [-5.12, 2.15, 28.43], [-10.65, 4.48, 28.51], [-6.71, 4.48, 28.51], [-8.68, 1.0, 27.24], [-8.68, 8.45, 27.05], [-8.69, 5.51, 26.64], [-10.24, 2.95, 26.59], [-7.12, 2.96, 26.59], [-0.58, 5.11, 26.26], [-5.21, 5.11, 26.26], [-4.82, 2.36, 25.94], [-0.98, 2.35, 25.94], [-8.68, 3.67, 24.8], [-8.68, 1.09, 24.75], [-8.68, 8.18, 24.29], [-10.21, 5.63, 24.25], [-7.15, 5.62, 24.25], [-6.4, 2.75, 23.87], [-10.96, 2.74, 23.87], [-4.82, 5.01, 23.66], [-0.97, 5.01, 23.66], [-8.68, 6.38, 22.39], [-8.68, 3.81, 22.32], [-8.68, 0.88, 21.86], [-4.42, 3.38, 21.88], [-1.38, 3.38, 21.88], [-6.4, 5.52, 21.54], [-10.95, 5.51, 21.54], [-10.61, 2.62, 21.29], [-6.75, 2.61, 21.29], [-2.9, 4.13, 19.85], [-8.68, 6.54, 19.8], [-8.67, 3.4, 19.45], [-10.19, 1.03, 19.35], [-7.17, 1.02, 19.36], [-0.65, 3.13, 19.18], [-5.15, 3.13, 19.19], [-10.55, 5.02, 19.08], [-6.81, 5.03, 19.08]], "largest_force_eV_per_A": 0.032}, "run_times": ["structure search with the learned potential PET-MAD and D3 (190 atoms): 444 s on 16 vCPUs (Intel Xeon).", "r²SCAN+rVV10 relaxation of a slab in our DFT code, 3 runs (90 to 190 atoms): 53 to 672 s each on 16 vCPUs (AMD EPYC).", "r²SCAN+rVV10 single point of a slab in our DFT code (190 atoms): 337 s on 60 vCPUs (AMD EPYC).", "r²SCAN+rVV10 single point of a slab in our DFT code, 2 runs (90 to 100 atoms): 165 to 179 s each on 16 vCPUs (AMD EPYC)."]}